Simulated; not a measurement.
{"material": "Cd on AlN(0001)", "family": "contacts to nitride semiconductors", "design": {"semiconductor": "AlN", "face": "(0001)", "contact": "Cd"}, "name": "Cd on AlN(0001)", "semiconductor": "AlN", "semiconductor_face": "(0001)", "contact": "Cd", "contact_structure": "hcp", "contact_space_group": "P6_3/mmc", "spin": "none, so any magnetic order is left out", "terminating_element": null, "segregated_element": null, "method": "Periodic cells of alternating semiconductor and contact, each with two interfaces and its own orientation of the contact, which takes the strain. The learned potential PET-MAD chose each cell's endings and arrangement. Our DFT code then relaxed all but the semiconductor's middle in r²SCAN (PAW, 480 eV). A barrier joins r²SCAN's Fermi level to the bulk's HSE06 band edges through the electrostatic potential in that middle, with spin–orbit coupling in the valence edge. It is the named face's, and the interface energy is the mean of that face's and the opposite one's. The interface energy is against the bulk semiconductor and the strained contact, whose strain energy is the learned potential's, at the chemical potentials given, which are in the middle of any range that is left free, and against the pure element for any added atoms. That with no reservoir has each cell at the potentials that favour it least, of those that the two crystals allow. A relaxation has settled once its forces are under 0.12 eV/Å and the next step promises under 0.03 eV, or once they are under 0.35 eV/Å and two steps have gained under 0.03 eV.", "check_against_measurements": {"summary": "This method failed its comparison with measurements on such contacts. Against published electron barriers of 13 contacts on GaN and AlN, it was 1.16 eV off (root mean square), though studies of n-type and p-type layers differ by more than that among themselves. Within one study, the difference between two contacts was 1.00 eV off, which is worse than the 0.42 eV of predicting none. AlGaN₂, BN, most compounds and interface energies are unchecked. That comparison came before the search was made to favour stoichiometric faces, and a rerun of most of its cases was still worse than predicting none. The calculated gaps of GaN and AlN are 3.15 and 5.61 eV, against a measured 3.43 (Liu et al., MRS Proceedings) and 6.02 (Physical Review B 82, 075208, 2010). So these values are this method's, and aren't known to be a real contact's.", "properties": {}}, "notes": ["on this polar face the barrier is rough, as the potential's slope in the semiconductor's middle is followed in a straight line to the face", "every interface is clean and at 0 K; the search lets the outer 3 to 4 Å of each crystal mix, which for a reactive metal can take up most or all of the contact, as that may be only 11 Å thick", "the search is short and can miss the lowest arrangement, and the barriers have no image lowering or band bending", "the k-mesh is shifted to leave out the zone's centre, so states at a band's very edge aren't sampled; a negative barrier means that the Fermi level lies in the band, and its size is rough", "VASP supplied the band edges' small steps from the k-mesh to the true extrema, and the spin–orbit shift", "in choosing the cells, any more or less N than a stoichiometric face has was priced at whichever end of the semiconductor's range of chemical potentials favours it least", "the search could add or remove outer atoms, so the element that meets the contact needn't be the one that usually ends this face"], "caution": "Some of these results are doubtful; see the notes after them.", "electron_barrier_eV": 2.11, "hole_barrier_eV": 3.49, "hse06_band_gap_eV": 5.61, "interface_energy_J_per_m2": 1.78, "interface_energy_with_no_reservoir_J_per_m2": 1.78, "values_are": "means over the cells", "cells_without_a_result": 0, "barrier_standard_error_eV": 0.16, "barrier_standard_error_is": "from the 0.27 eV by which such a contact's cells usually scatter", "chemical_potentials_against_the_elements_eV": {"Al": -1.63, "N": -1.63, "Cd": 0.0}, "cells": [{"contact_face": "(10-10)", "contact_strains_percent": [4.7, -6.9], "area_angstrom2": 33.4, "formula": "Al36Cd20N36", "electron_barrier_eV": 2.28, "hole_barrier_eV": 3.33, "interface_energy_J_per_m2": 1.74, "rough_electron_barrier_at_the_opposite_face_eV": 3.83, "k_mesh": [6, 6, 1], "largest_force_eV_per_angstrom": 0.105, "relaxation_settled": true, "thickest_mixed_layer_angstrom": 0.0, "contact_atoms": 20, "contact_atoms_over_3.6_angstrom_from_the_semiconductors": 12, "structure_from_the_learned_potential": {"lattice_angstrom": [[6.212, 0.0, 0.0], [-3.106, 5.38, 0.0], [0.026, -1.72, 35.202]], "species": ["Cd", "Cd", "Cd", "Cd", "Cd", "Cd", "N", "N", "N", "N", "Al", "Al", "Al", "Al", "N", "N", "N", "N", "Al", "Al", "Al", "Al", "N", "N", "N", "N", "Al", "Al", "Al", "Al", "N", "N", "N", "N", "Al", "Al", "Al", "Al", "N", "N", "N", "N", "Al", "Al", "Al", "Al", "N", "N", "N", "N", "Al", "Al", "Al", "Al", "N", "N", "N", "N", "Al", "Al", "Al", "Al", "N", "N", "N", "N", "Al", "Al", "Al", "Al", "N", "N", "N", "N", "Al", "Al", "Al", "Al", "Cd", "Cd", "Cd", "Cd", "Cd", "Cd", "Cd", "Cd", "Cd", "Cd", "Cd", "Cd", "Cd", "Cd"], "cartesian_positions_angstrom": [[-1.567, 4.472, -14.84], [1.539, 4.472, -14.84], [1.545, 2.683, -12.426], [4.651, 2.683, -12.426], [3.098, -0.008, -12.428], [-0.008, -0.008, -12.428], [-0.001, 5.376, -10.22], [-3.107, 5.377, -10.22], [1.552, 2.686, -10.22], [4.658, 2.686, -10.219], [1.552, 4.48, -9.66], [-1.554, 4.48, -9.66], [-0.001, 1.79, -9.66], [3.105, 1.79, -9.66], [1.552, 4.481, -7.758], [-1.554, 4.481, -7.759], [-0.001, 1.791, -7.758], [3.105, 1.791, -7.758], [3.105, -0.002, -7.173], [-0.001, -0.002, -7.173], [-1.554, 2.688, -7.172], [1.552, 2.688, -7.172], [-0.0, -0.001, -5.271], [-1.553, 2.688, -5.271], [3.106, -0.001, -5.271], [1.553, 2.688, -5.271], [1.553, 4.481, -4.683], [3.106, 1.792, -4.682], [-1.553, 4.482, -4.683], [-0.0, 1.792, -4.682], [1.553, 4.483, -2.781], [3.106, 1.793, -2.781], [-1.553, 4.483, -2.781], [0.0, 1.793, -2.781], [0.0, 0.0, -2.193], [-1.553, 2.69, -2.193], [3.106, 0.0, -2.193], [1.553, 2.69, -2.193], [0.0, 0.0, -0.294], [-1.553, 2.69, -0.294], [3.106, 0.0, -0.294], [1.553, 2.69, -0.294], [1.553, 4.483, 0.294], [3.106, 1.793, 0.294], [-1.553, 4.483, 0.294], [0.0, 1.793, 0.294], [1.553, 4.483, 2.193], [3.106, 1.793, 2.193], [-1.553, 4.483, 2.193], [0.0, 1.793, 2.193], [0.0, 0.0, 2.781], [-1.553, 2.69, 2.781], [3.106, 0.0, 2.781], [1.553, 2.69, 2.781], [-0.0, -0.0, 4.691], [-1.553, 2.69, 4.691], [3.106, -0.0, 4.691], [1.553, 2.69, 4.691], [1.553, 4.483, 5.259], [3.106, 1.793, 5.26], [-1.553, 4.483, 5.26], [-0.0, 1.793, 5.26], [1.553, 4.483, 7.179], [-1.553, 4.483, 7.179], [3.106, 1.793, 7.179], [-0.0, 1.793, 7.179], [3.106, 5.379, 7.736], [-0.0, 5.379, 7.736], [1.553, 2.69, 7.736], [4.659, 2.69, 7.736], [3.106, 5.379, 9.656], [-0.0, 5.379, 9.657], [-1.553, 2.689, 9.657], [1.552, 2.689, 9.657], [1.552, 4.482, 10.248], [-1.554, 4.482, 10.248], [3.105, 1.792, 10.249], [-0.001, 1.792, 10.249], [4.674, 0.935, 12.84], [1.568, 0.934, 12.84], [0.015, 3.625, 12.84], [3.12, 3.625, 12.84], [0.013, 1.842, 15.342], [3.118, 1.841, 15.342], [-1.541, 4.529, 15.344], [1.565, 4.529, 15.344], [1.567, 0.961, 17.863], [4.673, 0.961, 17.863], [0.014, 3.65, 17.864], [3.12, 3.65, 17.864], [3.118, 0.061, 20.363], [0.011, 0.061, 20.363]]}, "structure_relaxed_in_r2scan": {"lattice_angstrom": [[6.212, 0.0, 0.0], [-3.106, 5.38, 0.0], [-0.015, -1.734, 35.031]], "species": ["Cd", "Cd", "Cd", "Cd", "Cd", "Cd", "N", "N", "N", "N", "Al", "Al", "Al", "Al", "N", "N", "N", "N", "Al", "Al", "Al", "Al", "N", "N", "N", "N", "Al", "Al", "Al", "Al", "N", "N", "N", "N", "Al", "Al", "Al", "Al", "N", "N", "N", "N", "Al", "Al", "Al", "Al", "N", "N", "N", "N", "Al", "Al", "Al", "Al", "N", "N", "N", "N", "Al", "Al", "Al", "Al", "N", "N", "N", "N", "Al", "Al", "Al", "Al", "N", "N", "N", "N", "Al", "Al", "Al", "Al", "Cd", "Cd", "Cd", "Cd", "Cd", "Cd", "Cd", "Cd", "Cd", "Cd", "Cd", "Cd", "Cd", "Cd"], "cartesian_positions_angstrom": [[-1.554, 4.482, -14.793], [1.552, 4.482, -14.793], [1.552, 2.689, -12.413], [4.658, 2.689, -12.413], [3.104, -0.001, -12.414], [-0.001, -0.001, -12.414], [-0.002, 5.38, -10.201], [-3.108, 5.38, -10.201], [1.551, 2.69, -10.201], [4.657, 2.69, -10.201], [1.551, 4.484, -9.661], [-1.555, 4.484, -9.661], [-0.002, 1.794, -9.661], [3.104, 1.794, -9.661], [1.552, 4.483, -7.746], [-1.554, 4.483, -7.746], [-0.001, 1.793, -7.746], [3.105, 1.793, -7.746], [3.105, 0.0, -7.174], [-0.001, 0.0, -7.174], [-1.554, 2.69, -7.174], [1.552, 2.69, -7.174], [-0.0, 0.0, -5.264], [-1.553, 2.69, -5.264], [3.105, 0.0, -5.264], [1.552, 2.69, -5.264], [1.553, 4.483, -4.688], [3.106, 1.793, -4.688], [-1.553, 4.483, -4.688], [-0.0, 1.793, -4.688], [1.553, 4.483, -2.781], [3.106, 1.793, -2.781], [-1.553, 4.483, -2.781], [0.0, 1.793, -2.781], [0.0, 0.0, -2.193], [-1.553, 2.69, -2.193], [3.106, 0.0, -2.193], [1.553, 2.69, -2.193], [0.0, 0.0, -0.294], [-1.553, 2.69, -0.294], [3.106, 0.0, -0.294], [1.553, 2.69, -0.294], [1.553, 4.483, 0.294], [3.106, 1.793, 0.294], [-1.553, 4.483, 0.294], [0.0, 1.793, 0.294], [1.553, 4.483, 2.193], [3.106, 1.793, 2.193], [-1.553, 4.483, 2.193], [0.0, 1.793, 2.193], [0.0, 0.0, 2.781], [-1.553, 2.69, 2.781], [3.106, 0.0, 2.781], [1.553, 2.69, 2.781], [0.003, -0.001, 4.686], [-1.55, 2.689, 4.687], [3.109, -0.001, 4.686], [1.556, 2.689, 4.686], [1.556, 4.482, 5.27], [3.11, 1.792, 5.27], [-1.549, 4.482, 5.27], [0.004, 1.792, 5.27], [1.56, 4.482, 7.176], [-1.546, 4.482, 7.175], [3.113, 1.792, 7.175], [0.007, 1.792, 7.175], [3.113, 5.378, 7.761], [0.007, 5.378, 7.761], [1.56, 2.688, 7.761], [4.666, 2.688, 7.761], [3.117, 5.376, 9.667], [0.012, 5.376, 9.667], [-1.541, 2.687, 9.667], [1.564, 2.687, 9.667], [1.566, 4.479, 10.285], [-1.54, 4.479, 10.285], [3.118, 1.789, 10.285], [0.012, 1.789, 10.285], [4.65, 0.95, 12.806], [1.544, 0.95, 12.806], [-0.01, 3.64, 12.806], [3.096, 3.64, 12.806], [-0.009, 1.854, 15.327], [3.097, 1.854, 15.327], [-1.562, 4.543, 15.326], [1.544, 4.543, 15.326], [1.533, 0.96, 17.808], [4.639, 0.96, 17.808], [-0.02, 3.651, 17.807], [3.086, 3.651, 17.807], [3.092, 0.058, 20.24], [-0.013, 0.058, 20.24]]}}, {"contact_face": "(0001)", "contact_strains_percent": [4.7, 4.7], "area_angstrom2": 25.1, "formula": "Al27Cd18N27", "electron_barrier_eV": 2.21, "hole_barrier_eV": 3.4, "interface_energy_J_per_m2": 1.75, "rough_electron_barrier_at_the_opposite_face_eV": 3.77, "k_mesh": [6, 6, 1], "largest_force_eV_per_angstrom": 0.101, "relaxation_settled": true, "thickest_mixed_layer_angstrom": 0.0, "contact_atoms": 18, "contact_atoms_over_3.6_angstrom_from_the_semiconductors": 12, "structure_from_the_learned_potential": {"lattice_angstrom": [[0.0, 5.38, 0.0], [-4.659, -2.69, 0.0], [0.033, 1.835, 37.737]], "species": ["Cd", "Cd", "Cd", "Cd", "Cd", "Cd", "N", "N", "N", "Al", "Al", "Al", "N", "N", "N", "Al", "Al", "Al", "N", "N", "N", "Al", "Al", "Al", "N", "N", "N", "Al", "Al", "Al", "N", "N", "N", "Al", "Al", "Al", "N", "N", "N", "Al", "Al", "Al", "N", "N", "N", "Al", "Al", "Al", "N", "N", "N", "Al", "Al", "Al", "N", "N", "N", "Al", "Al", "Al", "Cd", "Cd", "Cd", "Cd", "Cd", "Cd", "Cd", "Cd", "Cd", "Cd", "Cd", "Cd"], "cartesian_positions_angstrom": [[-0.02, 1.786, -14.849], [-1.573, -0.904, -14.849], [-3.126, 1.786, -14.849], [-4.667, 2.682, -12.433], [-1.561, 2.682, -12.433], [-3.114, -0.008, -12.433], [-1.554, 2.686, -10.224], [-3.106, -0.003, -10.224], [-0.002, 5.376, -10.224], [-4.659, -0.9, -9.662], [-3.107, 1.79, -9.662], [-1.554, 4.479, -9.662], [-4.658, -0.898, -7.76], [-3.107, 1.793, -7.76], [-1.554, -0.899, -7.759], [-4.661, -2.691, -7.174], [-1.553, 2.688, -7.174], [-3.106, -0.0, -7.174], [-3.107, -0.002, -5.272], [0.001, -0.002, -5.272], [-1.554, 2.689, -5.272], [-0.001, 1.792, -4.683], [-1.553, 4.482, -4.683], [-3.106, 1.791, -4.683], [0.0, 1.793, -2.781], [-1.553, 4.483, -2.781], [-3.106, 1.793, -2.781], [-3.106, 0.0, -2.193], [0.0, 0.0, -2.193], [-1.553, 2.69, -2.193], [-3.106, 0.0, -0.294], [0.0, 0.0, -0.294], [-1.553, 2.69, -0.294], [0.0, 1.793, 0.294], [-1.553, 4.483, 0.294], [-3.106, 1.793, 0.294], [0.0, 1.793, 2.193], [-1.553, 4.483, 2.193], [-3.106, 1.793, 2.193], [-3.106, 0.0, 2.781], [0.0, 0.0, 2.781], [-1.553, 2.69, 2.781], [-3.106, -0.0, 4.691], [-0.0, 0.0, 4.691], [-1.553, 2.69, 4.691], [-0.0, 1.794, 5.259], [-1.553, 4.483, 5.26], [-3.106, 1.794, 5.259], [-3.106, 1.794, 7.18], [-1.553, -0.895, 7.18], [-0.0, 1.794, 7.179], [-1.553, 2.691, 7.736], [0.0, 0.001, 7.736], [-3.106, 0.001, 7.737], [-1.553, 2.691, 9.66], [0.0, 0.001, 9.659], [-3.106, 0.001, 9.66], [-3.107, 1.794, 10.251], [-1.554, -0.896, 10.251], [-0.001, 1.794, 10.251], [-4.645, 0.931, 12.842], [-1.539, 0.931, 12.842], [-3.092, -1.759, 12.842], [-3.092, 1.828, 15.348], [-4.645, -0.862, 15.349], [-1.539, -0.862, 15.349], [-4.643, 0.931, 17.876], [-1.538, 0.931, 17.876], [-3.09, -1.759, 17.876], [-3.095, 1.826, 20.389], [-4.648, -0.864, 20.389], [-1.542, -0.864, 20.389]]}, "structure_relaxed_in_r2scan": {"lattice_angstrom": [[0.0, 5.38, 0.0], [-4.659, -2.69, 0.0], [-0.037, 1.864, 37.55]], "species": ["Cd", "Cd", "Cd", "Cd", "Cd", "Cd", "N", "N", "N", "Al", "Al", "Al", "N", "N", "N", "Al", "Al", "Al", "N", "N", "N", "Al", "Al", "Al", "N", "N", "N", "Al", "Al", "Al", "N", "N", "N", "Al", "Al", "Al", "N", "N", "N", "Al", "Al", "Al", "N", "N", "N", "Al", "Al", "Al", "N", "N", "N", "Al", "Al", "Al", "N", "N", "N", "Al", "Al", "Al", "Cd", "Cd", "Cd", "Cd", "Cd", "Cd", "Cd", "Cd", "Cd", "Cd", "Cd", "Cd"], "cartesian_positions_angstrom": [[-0.004, 1.794, -14.797], [-1.557, -0.896, -14.797], [-3.11, 1.794, -14.797], [-4.661, 2.69, -12.417], [-1.555, 2.69, -12.417], [-3.108, 0.0, -12.417], [-1.557, 2.691, -10.203], [-3.109, 0.002, -10.203], [-0.004, 5.382, -10.203], [-4.662, -0.895, -9.663], [-3.11, 1.795, -9.663], [-1.556, 4.484, -9.663], [-4.66, -0.896, -7.747], [-3.108, 1.795, -7.747], [-1.556, -0.896, -7.747], [-4.662, -2.689, -7.175], [-1.555, 2.69, -7.175], [-3.108, 0.002, -7.175], [-3.107, 0.001, -5.264], [-0.002, 0.001, -5.264], [-1.554, 2.69, -5.264], [-0.001, 1.794, -4.689], [-1.554, 4.483, -4.689], [-3.107, 1.794, -4.689], [0.0, 1.793, -2.781], [-1.553, 4.483, -2.781], [-3.106, 1.793, -2.781], [-3.106, 0.0, -2.193], [0.0, 0.0, -2.193], [-1.553, 2.69, -2.193], [-3.106, 0.0, -0.294], [0.0, 0.0, -0.294], [-1.553, 2.69, -0.294], [0.0, 1.793, 0.294], [-1.553, 4.483, 0.294], [-3.106, 1.793, 0.294], [0.0, 1.793, 2.193], [-1.553, 4.483, 2.193], [-3.106, 1.793, 2.193], [-3.106, 0.0, 2.781], [0.0, 0.0, 2.781], [-1.553, 2.69, 2.781], [-3.099, -0.004, 4.687], [0.007, -0.004, 4.687], [-1.546, 2.686, 4.687], [0.007, 1.789, 5.271], [-1.545, 4.479, 5.271], [-3.098, 1.789, 5.271], [-3.092, 1.785, 7.177], [-1.539, -0.905, 7.177], [0.014, 1.785, 7.177], [-1.538, 2.681, 7.762], [0.015, -0.009, 7.762], [-3.091, -0.009, 7.762], [-1.529, 2.675, 9.67], [0.024, -0.015, 9.67], [-3.082, -0.015, 9.67], [-3.08, 1.777, 10.288], [-1.527, -0.913, 10.288], [0.026, 1.777, 10.288], [-4.708, 0.97, 12.821], [-1.602, 0.97, 12.821], [-3.155, -1.72, 12.821], [-3.139, 1.861, 15.332], [-4.692, -0.829, 15.332], [-1.586, -0.829, 15.332], [-4.691, 0.962, 17.84], [-1.585, 0.962, 17.84], [-3.138, -1.727, 17.84], [-3.139, 1.861, 20.318], [-4.692, -0.829, 20.318], [-1.586, -0.829, 20.318]]}}, {"contact_face": "(0001)", "contact_strains_percent": [4.7, 4.7], "area_angstrom2": 58.5, "formula": "Al63Cd42N63", "electron_barrier_eV": 1.86, "hole_barrier_eV": 3.75, "interface_energy_J_per_m2": 1.83, "rough_electron_barrier_at_the_opposite_face_eV": 3.99, "k_mesh": [4, 4, 1], "largest_force_eV_per_angstrom": 0.015, "relaxation_settled": true, "thickest_mixed_layer_angstrom": 0.0, "contact_atoms": 42, "contact_atoms_over_3.6_angstrom_from_the_semiconductors": 28, "structure_from_the_learned_potential": {"lattice_angstrom": [[-1.553, 8.069, 0.0], [-6.212, -5.38, 0.0], [-0.112, -4.253, 38.034]], "species": ["Cd", "Cd", "Cd", "Cd", "Cd", "Cd", "Cd", "Cd", "Cd", "Cd", "Cd", "Cd", "Cd", "Cd", "N", "N", "N", "N", "N", "N", "N", "Al", "Al", "Al", "Al", "Al", "Al", "Al", "N", "N", "N", "N", "N", "N", "N", "Al", "Al", "Al", "Al", "Al", "Al", "Al", "N", "N", "N", "N", "N", "N", "N", "Al", "Al", "Al", "Al", "Al", "Al", "Al", "N", "N", "N", "N", "N", "N", "N", "Al", "Al", "Al", "Al", "Al", "Al", "Al", "N", "N", "N", "N", "N", "N", "N", "Al", "Al", "Al", "Al", "Al", "Al", "Al", "N", "N", "N", "N", "N", "N", "N", "Al", "Al", "Al", "Al", "Al", "Al", "Al", "N", "N", "N", "N", "N", "N", "N", "Al", "Al", "Al", "Al", "Al", "Al", "Al", "N", "N", "N", "N", "N", "N", "N", "Al", "Al", "Al", "Al", "Al", "Al", "Al", "N", "N", "N", "N", "N", "N", "N", "Al", "Al", "Al", "Al", "Al", "Al", "Al", "Cd", "Cd", "Cd", "Cd", "Cd", "Cd", "Cd", "Cd", "Cd", "Cd", "Cd", "Cd", "Cd", "Cd", "Cd", "Cd", "Cd", "Cd", "Cd", "Cd", "Cd", "Cd", "Cd", "Cd", "Cd", "Cd", "Cd", "Cd"], "cartesian_positions_angstrom": [[-2.515, 0.168, -15.138], [-5.052, 2.002, -15.107], [-2.209, 3.275, -15.091], [-5.387, -1.005, -14.981], [-5.962, -3.991, -14.94], [-4.589, 5.089, -14.946], [-1.678, 6.303, -14.9], [-4.673, -2.697, -12.46], [-3.105, 5.366, -12.441], [-1.561, 8.059, -12.434], [-6.221, -0.004, -12.436], [-1.571, 2.68, -12.419], [-4.661, 2.675, -12.418], [-3.113, -0.007, -12.412], [-4.662, -2.693, -10.231], [-1.555, 8.062, -10.22], [-3.106, 5.374, -10.224], [-6.215, -0.001, -10.221], [-4.656, 2.689, -10.214], [-1.552, 2.682, -10.214], [-3.111, -0.004, -10.211], [-1.554, 4.479, -9.66], [-4.661, 4.484, -9.663], [-6.209, -3.593, -9.662], [-4.665, -0.903, -9.66], [-6.212, 1.79, -9.658], [-1.554, -0.903, -9.659], [-3.106, 1.789, -9.651], [-1.553, 4.482, -7.757], [-6.21, -3.589, -7.758], [-4.66, -0.9, -7.757], [-4.659, 4.484, -7.759], [-6.211, 1.792, -7.756], [-1.552, -0.899, -7.757], [-3.105, 1.791, -7.752], [-4.659, 2.69, -7.173], [-3.106, -0.003, -7.173], [-3.106, 5.378, -7.172], [0.0, -0.002, -7.172], [-1.551, 2.688, -7.172], [-4.659, -2.692, -7.172], [-6.212, -0.001, -7.172], [-4.658, -2.691, -5.27], [-6.212, -0.001, -5.27], [-3.106, -0.002, -5.271], [-4.659, 2.689, -5.271], [-0.0, -0.001, -5.27], [-1.552, 2.688, -5.27], [-3.106, 5.378, -5.27], [-6.212, -3.588, -4.682], [-1.553, 4.482, -4.682], [-4.659, -0.898, -4.682], [-6.212, 1.792, -4.682], [-1.553, -0.898, -4.682], [-3.106, 1.792, -4.683], [-4.659, 4.482, -4.682], [-6.212, -3.586, -2.781], [-1.553, 4.483, -2.781], [-4.659, -0.897, -2.781], [-6.212, 1.793, -2.781], [-1.553, -0.897, -2.781], [-3.106, 1.793, -2.781], [-4.659, 4.483, -2.781], [-4.659, -2.69, -2.193], [-6.212, 0.0, -2.193], [-3.106, 0.0, -2.193], [-4.659, 2.69, -2.193], [0.0, 0.0, -2.193], [-1.553, 2.69, -2.193], [-3.106, 5.38, -2.193], [-4.659, -2.69, -0.294], [-6.212, 0.0, -0.294], [-3.106, 0.0, -0.294], [-4.659, 2.69, -0.294], [0.0, 0.0, -0.294], [-1.553, 2.69, -0.294], [-3.106, 5.38, -0.294], [-6.212, -3.586, 0.294], [-1.553, 4.483, 0.294], [-4.659, -0.897, 0.294], [-6.212, 1.793, 0.294], [-1.553, -0.897, 0.294], [-3.106, 1.793, 0.294], [-4.659, 4.483, 0.294], [-6.212, -3.586, 2.193], [-1.553, 4.483, 2.193], [-4.659, -0.897, 2.193], [-6.212, 1.793, 2.193], [-1.553, -0.897, 2.193], [-3.106, 1.793, 2.193], [-4.659, 4.483, 2.193], [-4.659, -2.69, 2.781], [-6.212, 0.0, 2.781], [-3.106, 0.0, 2.781], [-4.659, 2.69, 2.781], [0.0, 0.0, 2.781], [-1.553, 2.69, 2.781], [-3.106, 5.38, 2.781], [-4.66, -2.69, 4.694], [-6.211, 0.001, 4.693], [-3.106, 0.0, 4.694], [-4.659, 2.69, 4.693], [0.0, 0.002, 4.693], [-1.552, 2.689, 4.694], [-3.106, 5.38, 4.694], [-6.212, -3.586, 5.263], [-1.552, 4.483, 5.258], [-4.659, -0.897, 5.259], [-6.213, 1.794, 5.26], [-1.552, -0.895, 5.259], [-3.105, 1.794, 5.259], [-4.66, 4.483, 5.258], [-1.552, 4.482, 7.178], [-4.661, 4.484, 7.177], [-1.551, -0.892, 7.178], [-6.214, 1.794, 7.18], [-3.104, 1.797, 7.179], [-4.657, -0.897, 7.179], [-6.211, -3.585, 7.189], [-3.106, 5.382, 7.724], [-3.106, 0.003, 7.731], [-6.211, 0.001, 7.731], [-4.66, 2.691, 7.73], [-1.554, 2.693, 7.736], [-4.656, -2.687, 7.737], [0.0, -0.0, 7.738], [-3.106, 5.382, 9.637], [-3.107, 0.005, 9.649], [-4.661, 2.691, 9.648], [-6.212, 0.001, 9.649], [-1.555, 2.697, 9.668], [-4.653, -2.69, 9.669], [-0.005, -0.003, 9.672], [-4.648, 4.483, 10.237], [-1.557, 4.494, 10.238], [-1.562, -0.903, 10.24], [-3.12, 1.792, 10.248], [-4.658, -0.883, 10.246], [-6.202, 1.786, 10.249], [-6.213, -3.584, 10.249], [-4.687, 0.901, 12.813], [-7.037, 2.882, 12.881], [-5.226, -2.128, 12.878], [-1.793, 1.932, 12.884], [-2.265, -1.096, 12.954], [-1.404, 5.167, 12.959], [-4.183, 3.983, 12.961], [-4.035, -0.772, 15.379], [-6.455, 1.159, 15.39], [-3.566, 2.285, 15.388], [-0.704, 3.439, 15.432], [-1.122, 0.37, 15.436], [-4.467, -3.834, 15.436], [-3.131, 5.371, 15.504], [-7.134, 2.799, 17.961], [-4.247, 3.952, 17.962], [-5.132, -2.176, 17.944], [-1.342, 5.114, 17.98], [-2.251, -1.019, 17.965], [-4.692, 0.898, 17.918], [-1.807, 2.045, 17.965], [-6.454, 1.14, 20.53], [-3.567, 2.271, 20.493], [-4.468, -3.865, 20.44], [-0.721, 3.449, 20.516], [-3.118, 5.39, 20.458], [-4.045, -0.763, 20.447], [-1.128, 0.394, 20.511]]}, "structure_relaxed_in_r2scan": {"lattice_angstrom": [[-1.553, 8.069, 0.0], [-6.212, -5.38, 0.0], [-0.181, -4.281, 38.104]], "species": ["Cd", "Cd", "Cd", "Cd", "Cd", "Cd", "Cd", "Cd", "Cd", "Cd", "Cd", "Cd", "Cd", "Cd", "N", "N", "N", "N", "N", "N", "N", "Al", "Al", "Al", "Al", "Al", "Al", "Al", "N", "N", "N", "N", "N", "N", "N", "Al", "Al", "Al", "Al", "Al", "Al", "Al", "N", "N", "N", "N", "N", "N", "N", "Al", "Al", "Al", "Al", "Al", "Al", "Al", "N", "N", "N", "N", "N", "N", "N", "Al", "Al", "Al", "Al", "Al", "Al", "Al", "N", "N", "N", "N", "N", "N", "N", "Al", "Al", "Al", "Al", "Al", "Al", "Al", "N", "N", "N", "N", "N", "N", "N", "Al", "Al", "Al", "Al", "Al", "Al", "Al", "N", "N", "N", "N", "N", "N", "N", "Al", "Al", "Al", "Al", "Al", "Al", "Al", "N", "N", "N", "N", "N", "N", "N", "Al", "Al", "Al", "Al", "Al", "Al", "Al", "N", "N", "N", "N", "N", "N", "N", "Al", "Al", "Al", "Al", "Al", "Al", "Al", "Cd", "Cd", "Cd", "Cd", "Cd", "Cd", "Cd", "Cd", "Cd", "Cd", "Cd", "Cd", "Cd", "Cd", "Cd", "Cd", "Cd", "Cd", "Cd", "Cd", "Cd", "Cd", "Cd", "Cd", "Cd", "Cd", "Cd", "Cd"], "cartesian_positions_angstrom": [[-2.474, 0.19, -15.164], [-5.006, 1.995, -15.14], [-2.187, 3.266, -15.116], [-5.33, -1.002, -15.018], [-5.906, -4.013, -15.005], [-4.558, 5.108, -14.995], [-1.641, 6.3, -14.937], [-4.671, -2.695, -12.462], [-3.102, 5.37, -12.438], [-1.562, 8.049, -12.436], [-6.215, 0.015, -12.434], [-1.532, 2.652, -12.41], [-4.636, 2.711, -12.408], [-3.137, -0.008, -12.406], [-4.66, -2.69, -10.215], [-1.554, 8.065, -10.206], [-3.104, 5.379, -10.208], [-6.215, 0.002, -10.207], [-4.655, 2.695, -10.191], [-1.55, 2.683, -10.195], [-3.114, -0.002, -10.192], [-1.554, 4.482, -9.661], [-4.66, 4.49, -9.661], [-6.206, -3.591, -9.661], [-4.666, -0.901, -9.661], [-6.212, 1.794, -9.659], [-1.553, -0.899, -9.66], [-3.106, 1.792, -9.65], [-1.554, 4.482, -7.747], [-6.21, -3.588, -7.746], [-4.663, -0.898, -7.746], [-4.66, 4.486, -7.746], [-6.213, 1.793, -7.746], [-1.554, -0.897, -7.746], [-3.106, 1.793, -7.74], [-4.66, 2.692, -7.174], [-3.108, -0.002, -7.174], [-3.107, 5.38, -7.174], [-0.001, -0.001, -7.174], [-1.552, 2.689, -7.174], [-4.66, -2.69, -7.172], [-6.214, 0.0, -7.174], [-4.66, -2.69, -5.263], [-6.213, 0.0, -5.264], [-3.107, -0.001, -5.264], [-4.66, 2.69, -5.264], [-0.001, -0.0, -5.264], [-1.553, 2.69, -5.264], [-3.106, 5.379, -5.264], [-6.212, -3.587, -4.689], [-1.554, 4.483, -4.689], [-4.66, -0.896, -4.689], [-6.212, 1.794, -4.689], [-1.554, -0.897, -4.689], [-3.106, 1.793, -4.69], [-4.659, 4.483, -4.689], [-6.212, -3.586, -2.781], [-1.553, 4.483, -2.781], [-4.659, -0.897, -2.781], [-6.212, 1.793, -2.781], [-1.553, -0.897, -2.781], [-3.106, 1.793, -2.781], [-4.659, 4.483, -2.781], [-4.659, -2.69, -2.193], [-6.212, 0.0, -2.193], [-3.106, 0.0, -2.193], [-4.659, 2.69, -2.193], [0.0, 0.0, -2.193], [-1.553, 2.69, -2.193], [-3.106, 5.38, -2.193], [-4.659, -2.69, -0.294], [-6.212, 0.0, -0.294], [-3.106, 0.0, -0.294], [-4.659, 2.69, -0.294], [0.0, 0.0, -0.294], [-1.553, 2.69, -0.294], [-3.106, 5.38, -0.294], [-6.212, -3.586, 0.294], [-1.553, 4.483, 0.294], [-4.659, -0.897, 0.294], [-6.212, 1.793, 0.294], [-1.553, -0.897, 0.294], [-3.106, 1.793, 0.294], [-4.659, 4.483, 0.294], [-6.212, -3.586, 2.193], [-1.553, 4.483, 2.193], [-4.659, -0.897, 2.193], [-6.212, 1.793, 2.193], [-1.553, -0.897, 2.193], [-3.106, 1.793, 2.193], [-4.659, 4.483, 2.193], [-4.659, -2.69, 2.781], [-6.212, 0.0, 2.781], [-3.106, 0.0, 2.781], [-4.659, 2.69, 2.781], [0.0, 0.0, 2.781], [-1.553, 2.69, 2.781], [-3.106, 5.38, 2.781], [-4.66, -2.69, 4.689], [-6.211, 0.002, 4.69], [-3.106, 0.001, 4.69], [-4.658, 2.691, 4.69], [0.001, 0.003, 4.689], [-1.55, 2.689, 4.689], [-3.105, 5.38, 4.689], [-6.21, -3.585, 5.271], [-1.552, 4.482, 5.262], [-4.658, -0.898, 5.263], [-6.212, 1.796, 5.264], [-1.551, -0.895, 5.262], [-3.103, 1.795, 5.263], [-4.66, 4.485, 5.263], [-1.552, 4.482, 7.168], [-4.66, 4.486, 7.172], [-1.55, -0.893, 7.17], [-6.213, 1.797, 7.174], [-3.101, 1.797, 7.173], [-4.658, -0.898, 7.172], [-6.208, -3.584, 7.188], [-3.104, 5.382, 7.741], [-3.105, 0.002, 7.74], [-6.212, 0.002, 7.74], [-4.657, 2.692, 7.744], [-1.551, 2.694, 7.756], [-4.653, -2.687, 7.762], [-0.0, -0.0, 7.759], [-3.102, 5.383, 9.642], [-3.109, 0.004, 9.644], [-4.655, 2.691, 9.651], [-6.213, 0.003, 9.644], [-1.55, 2.698, 9.681], [-4.646, -2.685, 9.69], [-0.006, -0.003, 9.685], [-4.635, 4.48, 10.269], [-1.555, 4.503, 10.258], [-1.573, -0.905, 10.263], [-3.115, 1.785, 10.26], [-4.662, -0.87, 10.263], [-6.196, 1.787, 10.262], [-6.206, -3.583, 10.283], [-4.696, 0.865, 12.778], [-7.037, 2.854, 12.871], [-5.235, -2.146, 12.891], [-1.815, 1.932, 12.881], [-2.172, -1.086, 12.94], [-1.389, 5.087, 12.944], [-4.238, 4.032, 12.951], [-4.014, -0.766, 15.406], [-6.458, 1.136, 15.42], [-3.64, 2.288, 15.402], [-0.752, 3.433, 15.448], [-1.14, 0.377, 15.442], [-4.476, -3.82, 15.451], [-3.143, 5.361, 15.481], [-7.122, 2.78, 17.968], [-4.247, 3.941, 17.99], [-5.15, -2.199, 17.955], [-1.359, 5.094, 17.984], [-2.235, -1.042, 17.987], [-4.684, 0.864, 17.966], [-1.824, 2.017, 17.984], [-6.471, 1.128, 20.542], [-3.582, 2.248, 20.537], [-4.469, -3.879, 20.457], [-0.74, 3.444, 20.531], [-3.14, 5.397, 20.493], [-4.061, -0.798, 20.478], [-1.123, 0.396, 20.564]]}}], "notes_on_the_results": {"notes": ["in cell 1 the thin contact has sheared, changed its structure or lost its order, as most atoms in its middle have left its crystal's sites, and the interface energy includes what that gained"]}, "run_times": ["structure search with the learned potential PET-MAD, 3 runs (72 to 168 atoms): 417 to 759 s each on 16 vCPUs (AMD EPYC).", "r²SCAN relaxation in our DFT code, 3 runs (72 to 168 atoms): 147 to 236 s each on 16 vCPUs (AMD EPYC, Intel Xeon).", "r²SCAN single point in our DFT code (92 atoms): 195 s on 16 vCPUs (AMD EPYC).", "r²SCAN single point in our DFT code, 2 runs (72 to 168 atoms): 54 to 157 s each on 16 vCPUs (AMD EPYC)."]}